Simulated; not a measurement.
{"formula": "Ni3Mn2V(PO4)6", "space_group": "R3", "property": "magnetic moments under pressure", "method": {"name": "r²SCAN+U (U = 2.4 eV on Ni, 1.7 eV on Mn and 1 eV on V), from cells of slightly less and more volume with the shape and atoms relaxed, at 0 K", "program": "dft", "known_error": "In our tests of r²SCAN on three strongly magnetic metals, the net moment's fall with pressure was within 12% of the measured one in two of them, but three times too small in YFe₂, and in 29 crystals whose d ln m/d ln V was 1 or more, another meta-GGA found no magnetic order in half, and typically differed by a factor of two in the rest."}, "notes": ["The remaining notes are on the crystal's structure and ground state.", "r²SCAN+U can choose the wrong magnetic order, or give one to a crystal that really has none."], "caution": "Some of these results are doubtful; see the notes after them.", "structure": {"cell": {"a": 8.511, "c": 20.418}, "sites": [["Ni", "3a", 0, 0, 0], ["Ni", "3a", 0, 0, 0.2153], ["Ni", "3a", 0, 0, 0.5003], ["Mn", "3a", 0, 0, 0.359], ["Mn", "3a", 0, 0, 0.8578], ["V", "3a", 0, 0, 0.7114], ["P", "9b", -0.0006, 0.706, 0.1057], ["P", "9b", 0.0393, 0.3708, 0.2736], ["O", "9b", -0.0055, 0.7964, 0.0432], ["O", "9b", 0.0168, 0.1881, 0.667], ["O", "9b", 0.0034, 0.8323, 0.776], ["O", "9b", 0.0298, 0.1896, 0.2893], ["O", "9b", 0.1333, 0.6747, 0.8353], ["O", "9b", 0.1402, 0.46, 0.2123], ["O", "9b", 0.1703, 0.6836, 0.0983], ["O", "9b", 0.1644, 0.4844, 0.6004]], "relaxed_in": "r²SCAN+U (U = 2.4 eV on Ni, 1.7 eV on Mn and 1 eV on V)", "starting_structure": "a calculated one from the Materials Project"}, "values": {"hydrostatic_bulk_modulus_GPa": 111}, "ground_state": {"method": "r²SCAN+U", "program": "dft", "energy_above_hull_meV_per_atom": 123, "magnetic_order": "ferromagnetic", "kind_of_order_is_decided_in_this_method": false}, "notes_on_the_results": {"notes": ["With 2% less and more volume (steps of 0.02 in ln V), and the shape and atoms relaxed, in the same magnetic order, the pressure changes by +2.30 and −2.14 GPa, which is a bulk modulus of 111 GPa. Each 1% of volume changes a by 0.28% and c by 0.45%.", "The integral of the spin density's size, which is 0.43 μB per atom, changes by −1.82% when squeezed and by +1.93% when stretched, so d ln m/d ln V is 0.94. The net moment doesn't change.", "Its elastic constants didn't settle whether the structure is mechanically stable, and these results are for it with its symmetry kept.", "The remaining notes are on the crystal's structure and ground state.", "The Mn ions lie on a symmetry axis and, by a rough count from the net moment, may have their d level partly filled, and no run started from a Jahn–Teller distortion that alternates from ion to ion. So r²SCAN+U could have missed a gap that needs such a distortion, or an order of the orbitals or charges.", "The crystal comes out as a metal with its U, which suits insulators: a U favours moments, and an order of charges or orbitals that would open a gap can be missed."]}, "run_times": {"this_property": ["r²SCAN+U relaxation in a fixed cell, 5 runs (36 atoms, 6×6×6 k-mesh, spin-polarised): from 2.5 min (9 steps) to 5.7 min (8 steps) on 16 vCPUs, summing to 18 min."]}}